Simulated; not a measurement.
{"formula": "BeSiP2", "space_group": "I-42d", "property": "point defect", "of": {"defect": "Li on Be's site"}, "method": {"name": "DD-RSH-CAM supercell at one k-point, with the atoms held where r²SCAN left them after a search in PBEsol, and corrected for its size", "program": "VASP 6.6.1, with our DFT code for the band gap and the permittivities, and pydefect 0.10.1 for the correction", "known_error": "Four deep acceptors' levels were 0.4 to 1.2 eV deeper than measured."}, "notes": ["Charges from +1 to −1 were calculated, in a supercell of 48 atoms whose images lie 9.6 Å apart. There, at one mean-value k-point, away from Γ, VASP relaxed seven defect structures with PBEsol, and then, with r²SCAN, the best at each charge that the defect held. A relaxation stops, often at its first step in the second functional, once it is predicted to gain under 4 meV more in the first or 8 meV in the second, and that gain is counted. One that runs out of steps may have up to 50 meV left. The size correction (after Kumagai and Oba) uses a static permittivity of 9.7 to 10.1 by axis.", "The remaining notes are on the crystal's structure and ground state.", "The gap in r²SCAN is typically 20 to 30% too narrow, by our tests."], "caution": "Some of these results are doubtful; see the notes after them.", "values": {"stable_charges": null, "transition_levels": null}, "structure": {"cell": {"a": 5.117, "c": 10.201}, "sites": [["Be", "4a", 0, 0, 0], ["Si", "4b", 0, 0, 0.5], ["P", "8d", 0.2367, 0.25, 0.125]], "relaxed_in": "r²SCAN", "starting_structure": "a calculated one from the Alexandria database"}, "ground_state": {"method": "r²SCAN", "program": "our DFT code", "energy_above_hull_meV_per_atom": 0, "magnetic_order": "none"}, "notes_on_the_results": {"notes": ["VASP then ran DD-RSH-CAM on two of the defect's structures and on the perfect cell, with the atoms held. Those are the states that were stable in r²SCAN or might become so, and the hybrid hasn't tested any other charge. The valence-band top is the perfect cell's highest level, moved by r²SCAN's step from its k-point to the true top, and the gap of 1.9 eV is DD-RSH-CAM's by our DFT code. DD-RSH-CAM's share of exact exchange falls from 100% at short range to 12% at long range, which is the inverse of the crystal's electronic permittivity, and is half way between at 0.4 Å.", "Its levels in DD-RSH-CAM aren't settled, since at a charge of 0 a carrier has a wide orbital, which in so small a cell gains up to 0.2 eV too much by exchange with itself.", "Counting from the valence-band top, the study from r²SCAN's energies, in HSE06's gap of 1.9 eV, has (0/−1) shallow, about 0.09 eV from the valence-band top by a hydrogen-like model.", "These further numbers aren't settled. By DD-RSH-CAM's own states, at 0 and −1, (0/−1) lies 0.43 eV above the valence-band top. The energy of so spread a hole depends on the cell. At its one k-point, the perfect crystal's highest filled level lies 0.19 eV below the valence-band top, and the hole gains up to 0.23 eV by exchange with itself."]}, "run_times": {"this_property": ["Our DFT code, r²SCAN DFPT permittivity and Born charges with their ground state (8 atoms, 200 k-points, 600-point k-mesh for the density and further k-points of its own for the field's response): 24 s on 16 vCPUs (AMD EPYC).", "Our DFT code, RPA@r²SCAN dielectric matrix at one q-point with its ground state (8 atoms, 9 k-points, 1,199 empty bands, 150 eV screening cutoff): 22 s on 16 vCPUs (Intel Xeon).", "Our DFT code, DD-RSH-CAM single point (8 atoms, 147 k-points): 3.6 min on 16 vCPUs (Intel Xeon).", "Our DFT code, DD-RSH-CAM's screened stand-in single point with band energies (8 atoms, 147 k-points, bands at 2 k-points): 8.7 min on 16 vCPUs (Intel Xeon).", "Our DFT code, r²SCAN single point (8 atoms, 75 k-points): 4 s on 4 vCPUs (Intel Xeon 6975P-C).", "Our DFT code, HSE06 single point with band energies (8 atoms, 147 k-points, bands at 2 k-points): 4.2 min on 16 vCPUs (Intel Xeon).", "Our DFT code, r²SCAN single point with band energies (8 atoms, 147 k-points, bands at 4 k-points): 6 s on 4 vCPUs (Intel Xeon).", "Our DFT code, r²SCAN DFPT Γ-point phonons, permittivity and Born charges with their ground state (8 atoms, 200 k-points, 600-point k-mesh for the density and further k-points of its own for the field's response): 17 s on 16 vCPUs (AMD EPYC).", "pydefect, finite-size charge corrections, 7 runs: 2 to 3 s each on 4 vCPUs (AMD EPYC), summing to 19 s.", "Its runs, timed or not, include those on the perfect crystal, and the semilocal search for the defect's structures."]}}